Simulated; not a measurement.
{"subject": "a clean grain boundary", "material": "ZrO2 (monoclinic)", "boundary": "(021) twin boundary", "method": "Plane-wave PAW DFT in our DFT code, at 0 K, without vibrations or spin–orbit coupling. The cell is a periodic bicrystal of 168 atoms, with two equivalent boundaries about 17 Å apart. r²SCAN relaxed its atoms (to 0.01 eV/Å, from a shaken start in place of the program's test for saddles) and its third vector, with the other two held at r²SCAN's bulk lattice. The boundary's energy is the bicrystal's excess over the perfect crystal, on the same k-points in the plane. The work of separation is the energy to part one boundary into two faces in 2 times its repeat, so it has no plastic work and no larger reconstruction. The faces are as the cut leaves them, and may keep part of the boundary. r²SCAN relaxed the faces on a coarser mesh, and their energy is on one as fine as the bicrystal's. The values in HSE06 and PBEsol are single points on r²SCAN's structures, scaled evenly to each method's own bulk volume. The bicrystal's mesh has 7 k-points (5 in HSE06), a Gaussian smearing of 0.01 eV is extrapolated to none, and the smooth cutoff's middle is 540 eV in r²SCAN, 510 eV in HSE06 and 510 eV in PBEsol. The search for lower electronic states was on for these energies.", "search": "Potentials only proposed the structures. 4,703 trials, many with annealing, varied the grains' slide and the boundary's number of atoms, in one coincidence cell alone, at the crystal's own composition. Most ran on the learned potential NEP89, and the learned potential PET-MAD ranked the best. The first two searches, which were independent, did not end on the same energy. r²SCAN relaxed 3 candidates, and this is the lowest that ended soundly, or the simplest within 0.003 J/m² plus 0.7% of it. The cut is the weakest that the potential found among 65 from an anneal on formal charges, with the two weakest compared in r²SCAN.", "lab_check": "Too few measurements could be compared to pass or fail our energies of oxides' boundaries. The mean error of r²SCAN was 0.83 J/m² for 2 loosely measured polycrystals, MgO and Al₂O₃ (45% of their size). Two or three ordered boundaries stood for each.", "our_tests": "These are of samples from all our crystals. Of 62 boundaries searched again, about three times as long and from other seeds, 4 fell by 3 to 5% in energy and no other by over 1%. In 30, grains 1.7 times as thick changed the energy by 1.3% on average (at most 6.5%), and the excess volume by 0.03 Å (10% of its mean). Relaxing 13 again, with no symmetry and the program's own tolerances and test for saddles, left 12 within 0.5%, while one grain of the other transformed. On six, VASP's r²SCAN was within 3% of our DFT code's in the work of separation, and in the energy within 4%, or 0.003 J/m² for a twin of 0.02.", "doubts": ["Its work of separation is an upper bound, as a larger repeat or a further search may find a weaker cut.", "Some of these results are doubtful; see the notes after them."], "geometry": {"relation": "The upper grain is the lower one turned by 180° about the boundary's normal.", "disorientation_deg": 53, "lower_grain's_directions": {"x": "[100]"}, "r²SCAN_lattice_constants_A": [5.153, 5.225, 5.33], "r²SCAN_beta_deg": 99.4, "space_group": "P2₁/c", "in_series": ["twins by 180° about the boundary's normal"]}, "boundary_energy_J_m2": {"r²SCAN": 1.441, "HSE06": 1.461, "PBEsol": 1.393}, "work_of_separation_J_m2": {"r²SCAN": 2.22, "HSE06": 1.93, "PBEsol": 2.05}, "agreement": "The methods agree on the sign of the boundary's energy, and span 5% of r²SCAN's value. The methods agree on the sign of the work of separation, and span 13% of r²SCAN's value.", "r²SCAN_plain_faces": {"about": "r²SCAN relaxed the perfect crystal's slab, 14 Å thick or more and in its smallest repeat, at the flat cut on this plane that the potential found weakest. Where the grains' planes differ, it's the mean of their two slabs. Those faces may be polar, and then lie far above the reconstructed ones that a real crystal would have. The work to those faces is the work of that cleaving less the boundary's energy.", "work_of_cleaving_the_perfect_crystal_J_m2": 3.92, "work_of_separation_to_those_faces_J_m2": 2.48}, "r²SCAN_form": {"about": "A bond joins unlike atoms within 2.83 Å, so any between like atoms go uncounted. An atom is disturbed if its nearest shells, of twelve or more atoms, lie, as a root mean square, over a tenth of the shortest bond from their places in either grain. A hole's radius is the distance from its middle to the nearest nucleus. Counts are for one boundary.", "excess_volume_A3_per_A2": 0.13, "repeat_in_coincidence_cells": 1, "repeat's_area_A2": 60.5, "the_boundary's_plane_is": "a mirror", "disturbed_atoms_per_nm2": 59.5, "net_bonds_missing_per_nm2": 3.3, "bonds_cut_in_separation_per_nm2": 19.0, "shortest_distances_A": {"bicrystal": {"O–O": 2.44, "O–Zr": 1.88, "Zr–Zr": 3.19}, "bulk": {"O–O": 2.55, "O–Zr": 2.05, "Zr–Zr": 3.35}}, "roomiest_hole's_radius_A": {"bicrystal": 2.2, "bulk": 2.04}}, "r²SCAN_sites": {"about": "The 12 most disturbed of the boundary's unlike sites, and then the bulk's. The bulk's charges and moments are each element's mean.", "columns": ["element", "height_over_the_boundary_A", "in_each_repeat", "bonds", "shortest_bond_A", "mean_bond_A", "voronoi_volume_A3", "bader_charge_e"], "rows": [["O", 0.02, 1, 2, 1.88, 1.95, 14.3, -1.2], ["Zr", 0.0, 1, 6, 1.96, 2.06, 9.5, 2.57], ["Zr", 0.0, 1, 8, 1.88, 2.31, 10.6, 2.65], ["Zr", 0.0, 1, 6, 2.05, 2.19, 10.9, 2.69], ["Zr", 0.0, 1, 6, 2.01, 2.08, 10.1, 2.56], ["O", -0.01, 1, 4, 2.07, 2.29, 13.7, -1.36], ["O", 0.0, 1, 4, 2.08, 2.26, 12.8, -1.35], ["O", 1.35, 2, 3, 2.01, 2.13, 13.7, -1.31], ["O", 0.0, 1, 4, 2.08, 2.23, 12.6, -1.38], ["O", 1.27, 2, 4, 2.1, 2.22, 12.2, -1.36], ["O", 2.63, 2, 3, 2.03, 2.09, 13.3, -1.31], ["O", 1.56, 2, 3, 2.05, 2.12, 13.9, -1.31], ["Zr", "bulk", null, 7, 2.05, 2.16, 9.4, 2.69], ["O", "bulk", null, 4, 2.15, 2.21, 12.5, -1.34], ["O", "bulk", null, 3, 2.05, 2.09, 13.5, -1.34]]}, "band_edges_eV": {"about": "The bicrystal's levels are of its sampled k-points alone, which can miss their extremes by tenths of an eV, and a level within about 0.05 eV of an edge can't be told from it. The grains' edges are the perfect crystal's, aligned by the potentials at the atoms in their middles, and where the grains differ, the edge nearer to midgap is taken, and their offset alone narrows the cell's gap. A level beyond its edge, or a gap wider than the crystal's, comes from that sampling or the thin grains, and means only that no level was found in the gap there.", "r²SCAN": {"gap": 4.22, "the_perfect_crystal's_gap": 4.15, "highest_filled_level_over_the_valence_edge": -0.1, "lowest_empty_level_over_the_conduction_edge": 0.0, "upper_grain's_edges_over_the_lower's": -0.03}, "HSE06": {"gap": 5.34, "the_perfect_crystal's_gap": 5.29, "highest_filled_level_over_the_valence_edge": -0.11, "lowest_empty_level_over_the_conduction_edge": -0.02, "upper_grain's_edges_over_the_lower's": -0.03}, "PBEsol": {"gap": 3.76, "the_perfect_crystal's_gap": 3.59, "highest_filled_level_over_the_valence_edge": -0.11, "lowest_empty_level_over_the_conduction_edge": 0.09}}, "r²SCAN_other_forms": [{"repeat_in_coincidence_cells": 1, "boundary_energy_J_m2": 1.511, "excess_volume_A3_per_A2": 0.17}, {"repeat_in_coincidence_cells": 1, "boundary_energy_J_m2": 1.585, "excess_volume_A3_per_A2": 0.32}], "r²SCAN_structure": {"about": "The relaxed bicrystal, in Cartesian Å. One boundary lies at z = 16.50, and the other at about 2.", "cell": [[5.153, 0.0, 0.0], [1.742, 11.744, 0.0], [0.0, -2.29, 33.022]], "atoms": ["O 2.85 0.77 0.12", "Zr 5.65 10.60 0.17", "Zr 2.54 5.10 0.44", "O 1.66 7.02 0.77", "O 2.05 9.57 0.97", "O 0.69 2.52 0.98", "O 4.50 8.72 1.03", "O 3.34 3.19 1.07", "O 0.82 0.13 2.32", "O 5.09 11.18 2.33", "Zr 2.14 1.46 2.33", "Zr 3.37 10.02 2.33", "Zr 5.48 7.14 2.34", "Zr 4.93 3.69 2.34", "O 1.41 4.98 2.34", "O 4.03 5.66 2.34", "O 3.34 3.20 3.61", "O 4.51 8.73 3.65", "O 0.69 2.51 3.68", "O 2.05 9.59 3.72", "O 1.67 7.04 3.89", "Zr 2.55 5.11 4.23", "Zr 5.65 10.61 4.50", "O 2.84 0.77 4.54", "O 3.91 6.41 4.98", "Zr 2.95 8.30 5.10", "Zr 4.36 2.13 5.20", "O 5.18 0.17 5.36", "O 1.25 4.98 5.77", "O 4.07 10.17 5.86", "O 3.67 4.02 5.98", "O 6.45 9.22 6.00", "O 0.87 2.31 6.47", "Zr 1.67 0.34 6.59", "Zr 4.77 5.83 6.80", "O 3.65 7.81 7.07", "O 3.26 1.67 7.11", "Zr 2.11 3.63 7.34", "Zr 5.22 9.15 7.60", "O 6.03 7.14 7.74", "O 0.44 0.23 8.22", "O 3.21 5.44 8.22", "O 5.60 4.48 8.24", "O 4.54 11.05 8.29", "O 1.73 9.32 8.83", "Zr 2.53 7.34 8.97", "Zr 3.92 1.09 9.10", "O 2.79 3.02 9.27", "O 4.10 8.72 9.57", "Zr 2.97 10.66 9.74", "Zr 4.36 4.40 9.87", "O 5.17 2.42 10.01", "O 2.35 0.70 10.55", "O 1.30 7.26 10.60", "O 3.69 6.31 10.62", "O 4.72 -0.23 10.62", "O 0.87 4.60 11.10", "Zr 1.67 2.60 11.24", "Zr 4.78 8.11 11.50", "O 3.64 10.08 11.73", "O 3.24 3.93 11.77", "Zr 2.13 5.91 12.04", "Zr 3.48 -0.34 12.25", "O 6.03 9.44 12.37", "O 5.60 2.52 12.84", "O 3.23 7.72 12.86", "O 2.83 1.58 12.98", "O 5.65 6.76 13.07", "O 5.12 -0.17 13.48", "Zr 2.53 9.61 13.64", "Zr 3.95 3.44 13.74", "O 2.99 5.33 13.86", "O 2.31 -0.77 14.30", "Zr 1.25 1.14 14.34", "Zr 4.35 6.63 14.61", "O 5.23 4.71 14.95", "O 4.84 2.15 15.12", "O 6.21 9.23 15.16", "O 2.39 3.02 15.19", "O 3.56 8.54 15.23", "O 2.87 6.08 16.50", "O 5.49 6.76 16.50", "Zr 1.41 4.61 16.50", "Zr 1.96 8.05 16.50", "Zr 3.52 1.73 16.51", "Zr 4.75 10.28 16.51", "O 1.80 0.56 16.51", "O 4.33 -0.13 16.52", "O 3.55 8.55 17.77", "O 2.39 3.03 17.81", "O 6.20 9.22 17.86", "O 4.85 2.17 17.87", "O 5.23 4.72 18.07", "Zr 4.36 6.65 18.40", "Zr 1.24 1.14 18.67", "O 2.31 -0.77 18.72", "O 2.98 5.35 19.14", "Zr 3.95 3.46 19.25", "Zr 2.53 9.61 19.37", "O 5.12 -0.16 19.54", "O 5.65 6.76 19.95", "O 2.83 1.58 20.03", "O 3.23 7.73 20.15", "O 5.60 2.54 20.16", "O 6.02 9.44 20.63", "Zr 3.47 -0.34 20.76", "Zr 2.13 5.93 20.97", "O 3.24 3.95 21.23", "O 3.63 10.07 21.30", "Zr 4.79 8.12 21.53", "Zr 1.67 2.60 21.76", "O 6.03 4.62 21.92", "O 3.69 6.31 22.39", "O 4.70 -0.26 22.40", "O 1.32 7.29 22.41", "O 2.34 0.69 22.45", "O 5.15 2.42 22.96", "Zr 4.36 4.40 23.13", "Zr 1.23 -1.08 23.28", "O 4.11 8.72 23.47", "O 2.78 3.02 23.71", "Zr 3.91 1.09 23.90", "Zr 2.54 7.34 24.06", "O 1.76 9.34 24.26", "O 2.80 -0.70 24.73", "O 5.57 4.44 24.77", "O 0.45 0.28 24.77", "O 3.21 5.43 24.79", "O 6.00 7.14 25.23", "Zr 5.23 9.14 25.45", "Zr 2.11 3.63 25.65", "O 3.25 1.68 25.87", "O 3.65 7.78 25.99", "Zr 4.79 5.82 26.21", "Zr 1.67 0.31 26.42", "O 0.89 2.31 26.63", "O 3.68 4.02 27.08", "O 6.44 9.18 27.09", "O 1.32 5.01 27.10", "O 2.35 -1.59 27.13", "O 5.14 0.12 27.60", "Zr 4.35 2.11 27.81", "Zr 2.98 8.37 27.97", "O 4.11 6.43 28.15", "O 2.78 0.73 28.39", "Zr 3.92 -1.21 28.58", "Zr 2.54 5.05 28.73", "O 1.75 7.04 28.90", "O 4.55 8.76 29.42", "O 5.58 2.16 29.45", "O 0.45 -2.03 29.46", "O 3.20 3.14 29.47", "O 6.02 4.84 29.95", "Zr 5.22 6.85 30.10", "Zr 2.11 1.34 30.33", "O 3.26 -0.62 30.56", "O 3.65 5.50 30.64", "Zr 4.76 3.53 30.89", "Zr 1.68 -1.95 31.10", "O 0.88 0.01 31.23", "O 6.44 6.91 31.70", "O 3.66 1.73 31.71", "O 4.07 7.87 31.83", "O 1.25 2.69 31.91", "O 0.03 -2.13 32.32", "Zr 4.37 -0.16 32.49", "Zr 2.94 6.00 32.61", "O 3.91 4.10 32.73"]}, "notes_on_the_results": {"doubts": ["Few or none of the search's random starts led straight to this form, so a lower one may well exist.", "The grains are distorted even in their middles (an atom's neighbours lie up to 0.18 Å from their places), so the two boundaries interact. ", "Its other forms may differ from it only in their grains' thickness."]}, "run_times": ["search for the boundary's low forms, on the learned potential NEP89 (in LAMMPS) and the learned potential PET-MAD, 4 runs: 1,637 to 2,283 s each on 16 vCPUs (AMD EPYC).", "r²SCAN relaxation of the bulk, in our DFT code (12 atoms): 24 s on 16 vCPUs (AMD EPYC).", "r²SCAN relaxation of one form of the boundary, with single points of it and of the perfect crystal, in our DFT code, 3 runs (162 to 168 atoms): 248 to 474 s each on 16 vCPUs (Intel Xeon).", "r²SCAN single points of the bicrystal and the perfect crystal, in our DFT code (168 atoms): 975 s on 32 vCPUs (Intel Xeon).", "search for the weakest cut, on the learned potential PET-MAD (168 atoms): 232 s on 16 vCPUs (AMD EPYC).", "r²SCAN relaxation and single point of the cleaved cell, in our DFT code, 2 runs (168 atoms): 598 to 1,029 s each on 32 vCPUs (AMD EPYC, Intel Xeon).", "search for the weakest cut, by annealing on formal charges and then on the learned potential PET-MAD (336 atoms): 396 s on 16 vCPUs (AMD EPYC).", "r²SCAN relaxation and single point of the cleaved cell, in our DFT code, 3 runs (72 to 336 atoms): 26 to 62 s each on one H100.", "HSE06 relaxation of the bulk, in our DFT code (12 atoms): 101 s on 16 vCPUs (AMD EPYC).", "HSE06 single points of the bicrystal and the perfect crystal, in our DFT code (168 atoms): 96 s on one H100.", "HSE06 single point of the cleaved cell, in our DFT code (336 atoms): 208 s on one H100.", "PBEsol relaxation of the bulk, in our DFT code (12 atoms): 20 s on 16 vCPUs (AMD EPYC).", "PBEsol single points of the bicrystal and the perfect crystal, in our DFT code (168 atoms): 18 s on one H100.", "PBEsol single point of the cleaved cell, in our DFT code (336 atoms): 22 s on one H100.", "r²SCAN single points of the bicrystal and the perfect crystal, in our DFT code, 2 runs (162 to 168 atoms): 22 to 23 s each on one H100.", "search for the perfect crystal's weakest flat cut, on the learned potential PET-MAD (72 atoms): 123 s on 8 vCPUs (AMD EPYC)."]}